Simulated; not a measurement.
{"formula": "NaLi2NpO4", "space_group": "Cm", "property": "band gap", "method": {"name": "HSE06, without phonons or spin–orbit coupling", "program": "dft", "known_error": "We have no test on such magnets, and in our tests on four magnetic dioxides of actinides HSE06 missed the measured gap by 0.3 eV on average."}, "notes": ["Whether the gap is direct is judged in the zone of the magnetic cell, which is twice as large as the crystal's primitive cell and folds its bands.", "Spin–orbit coupling, which is left out, splits a partly filled f shell, and may change this gap markedly.", "The remaining notes are on the crystal's structure and ground state.", "The crystal's structure is within 0.1 Å of space group Imm2.", "A partly filled 5f shell has several states in r²SCAN, and a calculation can end in one that is up to 0.1 eV per atom above the lowest, with another gap and another ranking of the magnetic orders. An order of the 5f electrons can distort a crystal far more here than it really does: in our tests it strained a cubic one by 3.5%.", "The ground state's moments on neptunium are the spins alone, without the orbital moments that spin–orbit coupling brings. The real moments on neptunium, and their order, may be quite different, or they may vanish.", "r²SCAN puts the filled 5f levels of neptunium too high and the empty ones too low, so the real gap may be much wider than r²SCAN's, as it was by 1.5 to 2 eV in our tests of three dioxides.", "r²SCAN can choose the wrong magnetic order, or give one to a crystal that really has none."], "values": {"band_gap_eV": 3.13, "gap_type": "indirect", "least_direct_gap_eV": 3.42, "band_gap_with_spin_orbit_eV": null}, "structure": {"cell": {"a": 9.983, "b": 4.549, "c": 4.502, "beta": 116.36}, "sites": [["Na", "2a", 0, 0, 0], ["Li", "2a", 0.2781, 0, 0.7778], ["Li", "2a", 0.495, 0, 0.5003], ["Np", "2a", 0.7439, 0, 0.2419], ["O", "2a", 0.2611, 0, 0.2566], ["O", "2a", 0.5213, 0, 0.0132], ["O", "2a", 0.7366, 0, 0.7343], ["O", "2a", 0.9618, 0, 0.4641]], "relaxed_in": "r²SCAN", "starting_structure": "a calculated one from the Alexandria database"}, "ground_state": {"method": "r²SCAN", "program": "dft", "energy_above_hull_meV_per_atom": 40, "band_gap_eV": 1.05, "band_gap_with_spin_orbit_eV": 0.92, "magnetic_order": "antiferromagnetic"}, "notes_on_the_results": {"notes": ["HSE06 with spin–orbit coupling isn't set up here for magnets. The change that the coupling makes in r²SCAN would leave a gap of 3.00 eV, but what it does to this partly filled shell there needn't hold in HSE06.", "The remaining notes are on the crystal's structure and ground state.", "The crystal's relaxation began in space group I-4m2 with 8 atoms in the primitive cell, and didn't keep that symmetry."]}, "run_times": {"this_property": ["HSE06 single point with band energies, 2 runs (16 atoms, 50 k-points, bands at 6 k-points, spin-polarised): 5.1 to 5.7 min each on 16 vCPUs (Intel Xeon).", "PBEsol+U single point, 2 runs (16 atoms, 25 k-points, spin-polarised): 18 to 32 s each on 4 vCPUs (Intel Xeon).", "PBEsol+U single point (16 atoms, 25 k-points, spin-polarised): 23 s on 16 vCPUs (Intel Xeon).", "PBEsol+U search for the lowest filling of the orbitals (16 atoms, 25 k-points, spin-polarised, light settings): 82 s on 4 vCPUs (Intel Xeon).", "Together these used 3.1 vCPU-hours."]}}